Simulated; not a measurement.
{"formula": "La7Y", "space_group": "P-6m2", "property": "orbital make-up of the electronic states", "method": {"name": "r²SCAN, with Löwdin's projections of the states", "program": "our DFT code", "known_error": "In our tests on 61 crystals, our DFT code and VASP agreed within 0.05 eV on a centre and 1 point on a share nine times in ten, but another choice of orbitals often changes a share by 10 to 60% of itself, and typically moves a centre by 0.1 eV, or by 0.3 for an early metal's d and 0.7 for a metal's p."}, "notes": ["Our DFT code projects the states on free atoms' orbitals, made orthogonal by Löwdin's method, and our own script averages over energy, so counts and shares are approximate."], "caution": "Some of these results are doubtful; see the notes after them.", "structure": {"cell": {"a": 7.595, "c": 6.085}, "sites": [["La", "1a", 0, 0, 0], ["La", "3j", 0.4987, 0.5013, 0], ["La", "3k", 0.8349, 0.1651, 0.5], ["Y", "1d", "1/3", "2/3", 0.5]], "relaxed_in": "r²SCAN", "starting_structure": "a guess, made by putting other elements into another crystal's structure, and relaxing or resizing it with learned potentials"}, "values": {"filled_shells": null, "shares_at_the_fermi_level_percent": null}, "ground_state": {"method": "r²SCAN", "program": "our DFT code", "energy_above_hull_meV_per_atom": 26, "magnetic_order": "ferromagnetic", "kind_of_order_is_decided_in_this_method": false}, "notes_on_the_results": {"notes": ["A run for this analysis departs from the ground state's: a moment differs by 0.34 μB. So one of the two isn't converged, or they are in different states. For that reason its figures, which follow, don't count as the crystal's values. Filled states per atom, of the shells that this analysis covers, with their centre, and in brackets their mean energies around the 10% and the 90% mark: La 5d, 2.3 electrons at −0.90 eV (−1.66 to −0.15); La 4f, 0.1 electrons at −0.55 eV (−1.33 to −0.07); Y 4d, 1.7 electrons at −0.79 eV (−1.53 to −0.11). Energies are from the Fermi level, and states are counted down to −12 eV, or −17 for La 5d and Y 4d. A shell may have gaps between its marks, and a little weight in a distant band can pull either one far out. The d shells of La and Y are wide enough to take in part of their neighbours' states, so their counts can be too high. The f shell of La is empty in the free atom, so what is counted in it is mixed in from other states, and depends much on the projection.", "A run for this analysis departs from the ground state's: a moment differs by 0.34 μB. So one of the two isn't converged, or they are in different states. For that reason its figures, which follow, don't count as the crystal's values. States at the Fermi level, per eV and per atom of each element: La 5d 1.198, La 4f 0.126 and Y 4d 1.316. So the states there are 72% La 5d, 8% La 4f, 11% Y 4d and 10% in other orbitals. The d shells of La and Y are wide enough to take in part of their neighbours' states, so their shares can be too high. The f shell of La is empty in the free atom, so its share depends much on the projection. All the states, of both spins, per eV and atom: 1.463 at the Fermi level. Below it they average 1.663 over 0.3 eV and 1.544 over 1.5 eV, and above it 1.554 and 1.800. Within 1.5 eV of the Fermi level, and averaged over about 0.1 eV, that density is highest (2.71) at the upper end of that range. It is lowest (1.23) at −0.35 eV.", "The remaining notes are on the crystal's structure and ground state.", "Another structure of this formula, one from Alexandria in space group Fm-3m, lies 10 meV per atom below the crystal.", "The magnetic order is undecided, since the lowest states are too close to rank with confidence. DFT often gives a metal weak moments that the real one lacks, so this one's may not be real.", "In its magnetic order, a distortion shifts atoms by up to 0.03 Å, which is averaged out in the structure that is given."]}, "run_times": {"this_property": ["Our DFT code, r²SCAN single point with density of states (16 atoms, 108 k-points, 600-point k-mesh for the density of states, spin-polarised): 11 min on 16 vCPUs (AMD EPYC).", "Our DFT code, r²SCAN single point with density of states (16 atoms, 320 k-points, 600-point k-mesh for the density of states, spin-polarised): 21 min on 32 vCPUs (Intel Xeon).", "Together these used 14 vCPU-hours."]}}